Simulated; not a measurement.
{"property": "how strain changes a point defect's energies", "host": "fluorite-type CoSi2", "formula": "CoSi2", "defect": "a vacancy of Si", "symbol": "v_Si", "method": "Plane-wave PAW DFT, in a supercell of 96 sites with 6×6×6 k-points, Methfessel–Paxton smearing of 0.2 eV and the defect's own symmetry, at 0 K and without vibrations, dispersion or spin–orbit coupling. It started on that site and was rattled and relaxed, and no other site was searched. PBEsol relaxed the atoms to 0.005 eV/Å without strain, and to 0.01 at each strain of the series. r²SCAN and RPBE each moved the atoms again, without strain. Each method has its own lattice and elastic constants, and its cutoff's middle is 390 eV in PBEsol, 570 eV in r²SCAN and 390 eV in RPBE. Each relaxed cell was searched for lower electronic states of that symmetry. A strained one starts from the unstrained structure and magnetic order, so another form may come lower under strain. Dipoles come from the stress less the perfect supercell's, averaged over the defect's own symmetry.", "known_error": "On about 4×4×4 k-points the main method (PBEsol, or RPBE in Fe, Co and Ni) missed 63 measured volumes of solutes and vacancies in elemental metals by just over 25% of their mean size on average, with every clear sign right, which narrowly fails a mark that was set beforehand. It was worst in iron and for both vacancies that were checked, whose contractions came out about twice the measured ones. No compound was checked. The series' departures from straight lines depend on the k-mesh, and are unsure.", "definitions": "Strain and stress are positive in tension. The conventional cell's a lies along x and its b in the plane of x and y, and tensors are listed as xx, yy, zz, yz, xz and xy. The elastic dipole is minus the formation energy's slope in the strain, with the atoms' chemical potentials fixed. The relaxation volume is that energy's slope in the pressure, where 1 Å³ is 6.24 meV/GPa. It's the crystal's change of volume at a fixed number of sites. An atom's listed neighbours are only its nearest, and may leave out bonds that are over about a tenth longer. So these volumes and the series leave out the new site that a vacancy's atom may take elsewhere, which its formation volume and enthalpy would include. Under biaxial strain the crystal is a film on the named plane with a free face, and under uniaxial stress a bar along the named direction with free sides, both by linear elasticity.", "notes": [], "host_crystal": {"space_group": "Fm-3m", "a_b_c_Å": {"PBEsol": [5.312, 5.312, 5.312], "r²SCAN": [5.315, 5.315, 5.315], "RPBE": [5.391, 5.391, 5.391]}, "volume_per_atom_Å3": {"PBEsol": 12.49, "r²SCAN": 12.51, "RPBE": 13.05}, "bulk_modulus_GPa": {"PBEsol": 194, "r²SCAN": 197, "RPBE": 171}, "elastic_constants_in_PBEsol_GPa": {"C11": 263, "C12": 160, "C44": 96}}, "structure_in_PBEsol": {"point_group_within_0.04_Å": "-43m", "in_words": "A site of Si, which in the perfect crystal has 4 neighbours at a mean 2.30 Å, is empty, with 4 Co at 2.16 Å from its middle.", "nearest_atoms_Å": ["Co -1.25 -1.25 -1.25", "Co 1.25 1.25 -1.25", "Co 1.25 -1.25 1.25", "Co -1.25 1.25 1.25"]}, "elastic_dipole_eV": {"PBEsol": [-6.2, -6.2, -6.2, 0.0, 0.0, 0.0], "r²SCAN": [-5.9, -5.9, -5.9, 0.0, 0.0, 0.0], "RPBE": [-5.1, -5.1, -5.1, 0.0, 0.0, 0.0]}, "relaxation_volume_Å3": {"PBEsol": -5.1, "r²SCAN": -4.8, "RPBE": -4.8}, "slopes_of_the_formation_energy": {"meV_per_%_of_biaxial_strain": {"(0 0 1)": {"PBEsol": 48, "r²SCAN": 47, "RPBE": 38}}, "meV_per_%_of_strain_under_uniaxial_stress": {"[1 0 0]": {"PBEsol": 15, "r²SCAN": 15, "RPBE": 12}}}, "agreement_of_the_methods": "Each of the defect's volumes and slopes has 3 methods. Of the 3 that aren't close to zero, they agree on every sign, and their range is a median 21% of the largest size.", "series_in_PBEsol": {"hydrostatic_pressure": {"volume_change_%": [-1.5, 0.0, 1.5], "pressure_GPa": [3.02, 0.0, -2.81], "defect": {"change_in_formation_energy_meV": [-102, 0, 85], "mean_distance_from_an_empty_site_of_Si_to_its_neighbours_Å": [2.126, 2.157, 2.188]}}, "biaxial_strain_on_(0 0 1)": {"strain_%": [-2.0, -1.0, 0.0, 1.0, 2.0], "stress_GPa": [-4.57, -2.27, 0.0, 2.28, 4.63], "volume_change_per_unit_strain": 0.78, "defect": {"change_in_formation_energy_meV": [-144, -60, 0, 38, 56], "mean_distance_from_an_empty_site_of_Si_to_its_neighbours_Å": [2.126, 2.141, 2.157, 2.173, 2.19]}}, "uniaxial_stress_along_[1 0 0]": {"strain_%": [-1.0, 0.0, 1.0], "stress_GPa": [-1.47, 0.0, 1.36], "volume_change_per_unit_strain": 0.24, "defect": {"change_in_formation_energy_meV": [-19, 0, 11], "mean_distance_from_an_empty_site_of_Si_to_its_neighbours_Å": [2.153, 2.157, 2.161]}}}, "run_times": ["PBEsol relaxation, in the DFT code (95 atoms): 37 s on 16 vCPUs (AMD EPYC).", "PBEsol relaxation and search for lower states of the perfect supercell, in the DFT code (96 atoms): 55 s on 16 vCPUs (AMD EPYC).", "PBEsol relaxation and search for lower states, in the DFT code (95 atoms): 148 s on 16 vCPUs (AMD EPYC).", "PBEsol relaxations and searches for lower states under strain of the perfect supercell, in the DFT code, 3 runs (96 atoms): 101 to 382 s each on 16 vCPUs (AMD EPYC).", "PBEsol relaxations and searches for lower states under strain, in the DFT code, 3 runs (95 atoms): 269 to 622 s each on 16 vCPUs (AMD EPYC).", "r²SCAN relaxation and search for lower states of the perfect supercell, in the DFT code (96 atoms): 144 s on 16 vCPUs (AMD EPYC).", "r²SCAN relaxation and search for lower states, in the DFT code (95 atoms): 365 s on 16 vCPUs (AMD EPYC).", "RPBE relaxation and search for lower states of the perfect supercell, in the DFT code (96 atoms): 84 s on 16 vCPUs (AMD EPYC).", "RPBE relaxation and search for lower states, in the DFT code (95 atoms): 129 s on 16 vCPUs (AMD EPYC)."]}